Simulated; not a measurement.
{"subject": "A step of wet etching: the Si–H bond of Si(GeH₃)(SiH₃)₂–H, attacked in water by F⁻, with 3 further water molecules", "context": "The cluster is a free molecule that stands for one site of SiGe, with no lattice to hold it. The etchant is met in ammonium fluoride and buffered HF. Clusters and etchants are crossed systematically, so this needn't be a workable etch, and one step's rate isn't a film's etch rate.", "cluster_smiles": "[SiH3][Si:1]([SiH3])([GeH3])[H:2]", "etchant_smiles": "[F-:3]", "numbered_atoms": "1 is the centre, 2 leaves it, and 3 or an atom like it attacks. Protons on N, O, S and halogens are free to move, so the names are of the starting forms.", "total_charge": -1, "method": {"search": "A learned potential (OrbMol-v2), with a correction for the solvent that we fitted to DFT, searched at random for the complexes, intermediates and saddles, with protons passing directly or by way of the other molecules. It kept only paths on which the named etchant breaks the named bond, though a water may bind the centre too, and which leave the cluster's other bonds whole. So an attack by another of the molecules, on another bond or on a capping group may be faster. Most of that search ran on a quicker network that we taught to copy the potential, which then refined the lowest. All structures are closed shells, so no path by way of radicals, or of the solid's own electrons and holes, was searched.", "structures_and_vibrations": "B3LYP-D4 in PySCF, in a C-PCM continuum of water with SMD's radii (but at least 2 Å for metals), then converged the lowest candidates, followed each saddle downhill to both its ends by relaxations in short steps, and gave the vibrations, by differences of its forces. Its basis is def2-SVP on H to F, and def2-TZVP on heavier atoms without the main groups' f functions, with diffuse functions on N, chalcogens and halogens. Every structure, vibration and energy here is from DFT or beyond. ", "energies": "Final energies are single points by PySCF, in the def2-TZVPD basis with density fitting, in SMD's continuum of water at 25 °C, with SMD18's radii for Br and I and at least 2 Å for each metal. Elements past Kr have def2's scalar-relativistic core potentials, and there is no other relativity, no spin–orbit coupling and no counterpoise correction. The second continuum is C-PCM, with 1.2 times the van der Waals radii (1.32 Å for H, and at least 2.4 Å for metals) and no surface tensions. The values in a vacuum are on the same structures. There most ions with two or more negative charges don't bind their last electrons, which only the basis holds in. CCSD(T) is a composite estimate of its basis limit in a vacuum, with ωB97M-V's solvation energy added: Hartree–Fock in quadruple zeta, MP2's correlation extrapolated from triple and quadruple zeta (both by PySCF), and Psi4's DLPNO-CCSD(T) less its local MP2 in triple zeta, with its normal cut-offs, but for a tight one on pairs and looser ones on triples. The bases are jun-cc-pV(n+d)Z for H, B to F and Al to Cl, cc-pwCVnZ for the d block, and aug-cc-pwCVnZ less its highest diffuse shell for the heavier p block, with core potentials from Cu on. The d block's outer cores and the heavier p block's d shells are correlated, and other cores are frozen. On 14 small reactions of ours, the local approximation was 0.014 eV (0.6% of their mean size) from canonical CCSD(T) on average, and at most 0.04 eV (3%), and bound every complex a little too weakly.", "charges_and_bond_orders": "Charges, Wiberg's bond orders (both in intrinsic atomic orbitals) and frontier levels are ωB97M-V's in SMD. Atoms are numbered by their lines in that point's own structure, and angles are in degrees.", "free_energies": "A free energy adds to each method's energy the zero-point and thermal terms of a rigid rotor and harmonic oscillator, with Grimme's free-rotor entropy for soft modes, at 1 mol/L. Each state is the lowest arrangement that was found for it, with no symmetry number or entropy of conformers, so values are for one bond. Changes of conformer and of hydrogen bonds, the moves of protons away from an intermediate's centre or within the reactants' and products' complexes, and a metal's uptake of water are all taken to be fast.", "barriers_and_rates": "The barrier is the largest rise in free energy along the path, from the separate reactants, their complex, or any intermediate that is reached before that rise's top. B3LYP-D4, with estimated thermal terms, judges which minima off the path are so reached. But where such a minimum seemed deep enough to raise the barrier, and its way in lay within about 30 kJ/mol of that top, ωB97M-V at 25 °C settles it for all methods. Every method's barrier is along the path that is lowest by ωB97M-V, which needn't be its own lowest. Rates are Eyring's, with no tunnelling or recrossing. The continuum is that of pure water at 25 °C at every temperature, which is a rough stand-in for a hot or concentrated bath, and its own entropy is counted in the energy. Bringing molecules together costs a gas's entropy here, so a barrier from the separate reactants probably grows too fast with temperature, by roughly 15 kJ/mol in 100 K, and these rates give no reliable activation energy."}, "known_errors": "These calculations missed their check against measurements, in every method. On 31 measured rates of molecules in water, ωB97M-V's barriers are 13 kJ/mol (17%) off on average, which is over a hundredfold in rate. It orders 49 of 53 clearly different pairs of molecules' rates rightly, but its differences are about as far off as the measured ones are large. Against 19 etch rates of Si, Ge and their compounds, each taken as one site's barrier, it's 27 kJ/mol (30%) off, and orders only 16 of 21 clear pairs rightly, so it doesn't predict selectivities. Its 22 activation energies are 30 kJ/mol (51%) too low on average. No molecule tested an oxidation, fluoride's attack on Si, or any bond of Si or Ge but Si–O, and nothing tested HfO₂, ZrO₂, a low-k film or any III–V compound but AlN. For Si–Si and Si–H bonds, ωB97M-V's barriers are 4 kJ/mol (5%) off on average against five etch rates of silicon, in baths with no oxidant. In our own tests, three new searches in place of the one, with an earlier and less thorough way of following them up, moved 102 barriers by 4 kJ/mol (6%) on average, 13 of them by over 10, and by at most 26. Converging and vibrating the structures again in a triple-zeta basis on every atom moved 21 smaller cases' barriers by 1.2 kJ/mol (1.4%) on average, and by at most 4. The forces leave out the grid's response. Adding it, on a finer grid, moved 34 structures' free energies by 0.3 kJ/mol on average (0.4% of a typical barrier), and by at most 3.", "separate_reactants": {"about": "The zero of every level is the cluster alone at 1 mol/L, and the etchant together with its waters at 1 mol/L, each in the continuum.", "cluster": {"centre": "Si2", "centre's_charge": 0.04, "centre's_neighbours": [{"atoms": "Si2–H8", "group": "H, which leaves", "length_ang": 1.491, "bond_order": 0.96, "charge": -0.1}, {"atoms": "Si2–Si1", "group": "SiH₃", "length_ang": 2.345, "bond_order": 1.0, "charge": 0.41, "angle_from_the_leaving_atom": 109}, {"atoms": "Si2–Si3", "group": "SiH₃", "length_ang": 2.345, "bond_order": 1.0, "charge": 0.41, "angle_from_the_leaving_atom": 109}, {"atoms": "Si2–Ge4", "group": "GeH₃", "length_ang": 2.394, "bond_order": 0.99, "charge": 0.25, "angle_from_the_leaving_atom": 109}], "highest_filled_eV": -9.611, "lowest_empty_eV": 1.115}, "etchant_with_its_waters": {"molecules": "F⁻ + 3 H₂O", "highest_filled_eV": -11.043, "imaginary_modes_counted_as_real_per_cm": ["44i"]}}, "mechanism": "associative: the centre takes a new group, and the bond breaks afterwards", "lowest_path_found": [{"point": "the reactants' complex", "molecules": "GeSi₃H₁₀ + F⁻ + 3 H₂O", "free_energy_at_25_C_kJ_per_mol": {"ωB97M-V": 35.2, "PBE0-D3(BJ)": 35.7, "r²SCAN-D4": 34.5, "LC-ωPBE-D3(BJ)": 35.5, "ωB97M-V in C-PCM": 45.8}, "energy_without_thermal_terms_by_ωB97M-V_kJ_per_mol": -23.8, "centre": "Si2", "centre's_charge": 0.04, "centre's_neighbours": [{"atoms": "Si2–H5", "group": "H, which leaves", "length_ang": 1.487, "bond_order": 0.96, "charge": -0.09}, {"atoms": "Si2–Si1", "group": "SiH₃", "length_ang": 2.344, "bond_order": 1.0, "charge": 0.41, "angle_from_the_leaving_atom": 109}, {"atoms": "Si2–Si3", "group": "SiH₃", "length_ang": 2.344, "bond_order": 1.0, "charge": 0.41, "angle_from_the_leaving_atom": 109}, {"atoms": "Si2–Ge4", "group": "GeH₃", "length_ang": 2.393, "bond_order": 0.99, "charge": 0.24, "angle_from_the_leaving_atom": 110}]}, {"point": "saddle 1", "what": "Between the two ends of its descents, Si2–F6 forms.", "unstable_mode_per_cm": "95i", "that_mode_mostly_changes": ["Si2–F6"], "free_energy_at_25_C_kJ_per_mol": {"ωB97M-V": 58.1, "PBE0-D3(BJ)": 65.2, "r²SCAN-D4": 58.3, "LC-ωPBE-D3(BJ)": 70.3, "ωB97M-V in C-PCM": 52.2}, "energy_without_thermal_terms_by_ωB97M-V_kJ_per_mol": -9.4, "centre": "Si2", "centre's_charge": 0.26, "centre's_neighbours": [{"atoms": "Si2–H5", "group": "H, which leaves", "length_ang": 1.484, "bond_order": 0.93, "charge": -0.12}, {"atoms": "Si2–Si1", "group": "SiH₃", "length_ang": 2.34, "bond_order": 0.98, "charge": 0.38, "angle_from_the_leaving_atom": 120}, {"atoms": "Si2–Si3", "group": "SiH₃", "length_ang": 2.338, "bond_order": 0.99, "charge": 0.39, "angle_from_the_leaving_atom": 120}, {"atoms": "Si2–Ge4", "group": "GeH₃", "length_ang": 2.476, "bond_order": 0.85, "charge": 0.07, "angle_from_the_leaving_atom": 96}, {"atoms": "Si2–F6", "group": "F", "length_ang": 2.152, "bond_order": 0.16, "charge": -0.68, "hydrogen_bonds_accepted": 2, "angle_from_the_leaving_atom": 81}]}, {"point": "intermediate 1", "what": "an adduct", "molecules": "GeSi₃H₁₀F⁻ + 3 H₂O", "free_energy_at_25_C_kJ_per_mol": {"ωB97M-V": 48.7, "PBE0-D3(BJ)": 55.0, "r²SCAN-D4": 49.2, "LC-ωPBE-D3(BJ)": 63.6, "ωB97M-V in C-PCM": 41.9}, "energy_without_thermal_terms_by_ωB97M-V_kJ_per_mol": -16.5, "centre": "Si2", "centre's_charge": 0.38, "centre's_neighbours": [{"atoms": "Si2–H5", "group": "H, which leaves", "length_ang": 1.488, "bond_order": 0.91, "charge": -0.14}, {"atoms": "Si2–Si1", "group": "SiH₃", "length_ang": 2.339, "bond_order": 0.98, "charge": 0.36, "angle_from_the_leaving_atom": 121}, {"atoms": "Si2–Si3", "group": "SiH₃", "length_ang": 2.34, "bond_order": 0.98, "charge": 0.35, "angle_from_the_leaving_atom": 121}, {"atoms": "Si2–Ge4", "group": "GeH₃", "length_ang": 2.557, "bond_order": 0.74, "charge": -0.01, "angle_from_the_leaving_atom": 89}, {"atoms": "Si2–F6", "group": "F", "length_ang": 1.904, "bond_order": 0.27, "charge": -0.65, "hydrogen_bonds_accepted": 2, "angle_from_the_leaving_atom": 87}]}, {"point": "saddle 2", "what": "Between the two ends of its descents, Si2–H5 breaks and H20 moves from O7 to H5.", "unstable_mode_per_cm": "141i", "that_mode_mostly_changes": ["O7–H20", "Si2–H5"], "free_energy_at_25_C_kJ_per_mol": {"ωB97M-V": 130.7, "PBE0-D3(BJ)": 124.8, "r²SCAN-D4": 114.8, "LC-ωPBE-D3(BJ)": 136.2, "ωB97M-V in C-PCM": 130.0}, "energy_without_thermal_terms_by_ωB97M-V_kJ_per_mol": 69.1, "centre": "Si2", "centre's_charge": 0.54, "centre's_neighbours": [{"atoms": "Si2–H5", "group": "H₂, which leaves", "length_ang": 2.168, "bond_order": 0.12, "charge": -0.22}, {"atoms": "Si2–Si1", "group": "SiH₃", "length_ang": 2.349, "bond_order": 0.96, "charge": 0.39, "angle_from_the_leaving_atom": 72}, {"atoms": "Si2–Si3", "group": "SiH₃", "length_ang": 2.347, "bond_order": 0.97, "charge": 0.39, "angle_from_the_leaving_atom": 76}, {"atoms": "Si2–Ge4", "group": "GeH₃", "length_ang": 2.398, "bond_order": 0.96, "charge": 0.23, "angle_from_the_leaving_atom": 80}, {"atoms": "Si2–F6", "group": "F", "length_ang": 1.68, "bond_order": 0.53, "charge": -0.62, "hydrogen_bonds_accepted": 0, "angle_from_the_leaving_atom": 176}], "other_changing_bonds": [{"atoms": "H5–H20", "length_ang": 0.896, "bond_order": 0.65}, {"atoms": "O7–H20", "length_ang": 1.472, "bond_order": 0.24}]}, {"point": "the products' complex", "molecules": "GeSi₃H₁₀OF⁻ + H₂ + 2 H₂O", "free_energy_at_25_C_kJ_per_mol": {"ωB97M-V": -7.2, "PBE0-D3(BJ)": 8.3, "r²SCAN-D4": -8.6, "LC-ωPBE-D3(BJ)": 12.9, "ωB97M-V in C-PCM": -18.8}, "energy_without_thermal_terms_by_ωB97M-V_kJ_per_mol": -49.5, "centre": "Si2", "centre's_charge": 0.86, "centre's_neighbours": [{"atoms": "Si2–H5", "group": "H₂, which leaves", "length_ang": 3.994, "bond_order": 0, "charge": 0.0}, {"atoms": "Si2–Si1", "group": "SiH₃", "length_ang": 2.345, "bond_order": 0.93, "charge": 0.31}, {"atoms": "Si2–Si3", "group": "SiH₃", "length_ang": 2.345, "bond_order": 0.93, "charge": 0.32}, {"atoms": "Si2–Ge4", "group": "GeH₃", "length_ang": 2.648, "bond_order": 0.63, "charge": -0.09}, {"atoms": "Si2–F6", "group": "F", "length_ang": 1.763, "bond_order": 0.4, "charge": -0.64, "hydrogen_bonds_accepted": 1}, {"atoms": "Si2–O8", "group": "OH", "length_ang": 1.711, "bond_order": 0.67, "charge": -0.86, "hydrogen_bonds_accepted": 1}], "imaginary_modes_counted_as_real_per_cm": ["27i"]}], "barrier": {"at_25_C_kJ_per_mol": {"ωB97M-V": 130.7, "PBE0-D3(BJ)": 124.8, "r²SCAN-D4": 114.8, "LC-ωPBE-D3(BJ)": 136.2, "ωB97M-V in C-PCM": 130.0}, "range_over_the_methods_kJ_per_mol": 21.4, "that_range_as_percent_of_ωB97M-V's_barrier": 16, "by_ωB97M-V_it_runs": "from the separate reactants to saddle 2", "its_parts_by_ωB97M-V_kJ_per_mol": {"energy_in_a_vacuum": 9.2, "the_continuum": 59.9, "zero_point_energy": 3.2, "thermal_enthalpy": -2.3, "minus_T_times_entropy": 60.7}, "the_same_rise_by_the_structures'_B3LYP-D4_kJ_per_mol": 137.9}, "rates": [{"celsius": 25, "barrier_by_ωB97M-V_kJ_per_mol": 130.7, "log10_of_the_rate_per_second_with_1_mol_per_L_of_etchant": {"ωB97M-V": -10.1, "PBE0-D3(BJ)": -9.1, "r²SCAN-D4": -7.3, "LC-ωPBE-D3(BJ)": -11.1, "ωB97M-V in C-PCM": -10.0}, "log10_of_the_dilute_rate_constant_from_the_separate_reactants_by_ωB97M-V_L_per_mol_s": -10.1}, {"celsius": 80, "barrier_by_ωB97M-V_kJ_per_mol": 141.4, "log10_of_the_rate_per_second_with_1_mol_per_L_of_etchant": {"ωB97M-V": -8.0, "PBE0-D3(BJ)": -7.2, "r²SCAN-D4": -5.7, "LC-ωPBE-D3(BJ)": -8.9, "ωB97M-V in C-PCM": -7.9}}], "net_reaction": {"about": "That bond's reaction with the neutral reagent, between separate molecules in the continuum with no explicit water, each at 1 mol/L but for water, which is pure. Against eight measured equilibria, ωB97M-V's net reactions are 28 kJ/mol (109%) too favourable for the four in which HF replaces a borate's OH, and 6 (47%) off on average for the rest. Against the NBS tables (Wagman et al., J. Phys. Chem. Ref. Data 11, Suppl. 2, 1982), ωB97M-V in SMD hydrates a lone HF 14 kJ/mol (43%) too weakly, and a water 4 kJ/mol (16%) too strongly, which by itself makes the side with HF too high.", "smiles": "F + [SiH3][SiH]([SiH3])[GeH3] >> F[Si]([SiH3])([SiH3])[GeH3] + [H][H]", "free_energy_at_25_C_kJ_per_mol": {"ωB97M-V": -67.3, "PBE0-D3(BJ)": -57.5, "r²SCAN-D4": -72.3, "LC-ωPBE-D3(BJ)": -61.5, "CCSD(T)": -64.0, "ωB97M-V in C-PCM": -71.0}, "energy_without_thermal_terms_by_ωB97M-V_kJ_per_mol": -62.5}, "other_saddles_or_held_points": {"about": "These are the structures' own B3LYP-D4 energies, with no thermal terms, above the reactants' complex. None is on the paths above.", "list": [{"between": ["intermediate 1", "an intermediate with the bond broken and a new group on the centre"], "is_a_saddle": false, "energy_kJ_per_mol": 121.2, "changing_bonds_ang": ["Si–H 3.02"]}, {"between": ["the products' complex", "an intermediate with the bond broken and a new group on the centre"], "is_a_saddle": true, "energy_kJ_per_mol": 122.9, "changing_bonds_ang": ["H–H 1.02", "O–H 1.25"]}]}, "starts_in_the_search": 9601, "series": ["Si–H, with SiH₃ or GeH₃ on the centre, in which what changes is the number of GeH₃ groups on the centre", "Si(GeH₃)(SiH₃)₂–H with each etchant"], "structures_ang": {"the separate cluster": ["Si 1.627 1.515 -0.111", "Si -0.474 0.474 -0.096", "Si -0.843 -0.536 1.988", "Ge -0.568 -1.183 -1.822", "H 1.716 2.557 0.947", "H 2.687 0.503 0.139", "H 1.893 2.158 -1.426", "H -1.531 1.496 -0.341", "H -0.797 0.468 3.085", "H -2.167 -1.211 2.024", "H 0.210 -1.555 2.241", "H 0.528 -2.243 -1.591", "H -0.344 -0.548 -3.210", "H -1.937 -1.895 -1.826"], "the reactants' complex": ["Si -1.324 -0.724 -3.005", "Si -0.408 0.486 -1.219", "Si 0.424 2.543 -1.975", "Ge 1.385 -0.781 -0.267", "H -1.465 0.728 -0.202", "F -0.883 -0.313 2.960", "O -2.008 -2.014 1.358", "O 0.113 1.991 2.299", "O 1.327 -1.505 3.622", "H -0.282 -0.964 -4.038", "H -2.448 0.016 -3.639", "H -1.835 -2.043 -2.542", "H 1.048 3.305 -0.861", "H 1.457 2.312 -3.021", "H -0.658 3.377 -2.565", "H 0.900 -2.153 0.245", "H 2.051 -0.032 0.907", "H 2.461 -1.028 -1.346", "H -1.570 -1.349 1.961", "H -1.293 -2.326 0.784", "H -0.278 1.103 2.535", "H 0.899 1.776 1.776", "H 0.475 -1.050 3.368", "H 1.912 -1.354 2.866"], "saddle 1": ["Si 0.026 1.666 -0.634", "Si 0.381 -0.549 -1.299", "Si 1.988 -1.796 -0.147", "Ge 1.860 0.008 -3.205", "H -0.647 -1.247 -2.111", "F -1.001 -1.061 0.270", "O -0.333 -0.473 2.716", "O -2.463 1.207 3.144", "O -3.301 0.262 0.582", "H 1.246 2.476 -0.908", "H -1.078 2.266 -1.435", "H -0.312 1.847 0.802", "H 2.703 -2.716 -1.077", "H 3.010 -0.858 0.399", "H 1.478 -2.615 0.985", "H 3.280 0.514 -2.808", "H 2.140 -1.181 -4.174", "H 1.316 1.133 -4.139", "H -0.353 -1.289 3.238", "H -0.557 -0.750 1.785", "H -1.665 0.625 3.069", "H -2.116 2.110 3.090", "H -2.476 -0.248 0.402", "H -3.125 0.669 1.456"], "intermediate 1": ["Si 0.048 -2.188 -1.649", "Si -0.868 -0.148 -0.966", "Si -1.094 0.221 1.334", "Ge -3.202 -1.190 -1.016", "H -1.328 0.863 -1.956", "F 0.824 0.723 -1.027", "O 2.970 2.191 2.011", "O 1.167 3.221 0.076", "O 2.891 -0.096 0.477", "H -0.256 -3.224 -0.622", "H 1.524 -2.194 -1.857", "H -0.575 -2.648 -2.924", "H -2.172 1.218 1.594", "H 0.124 0.703 2.044", "H -1.513 -1.049 1.991", "H -3.738 -1.475 -2.461", "H -3.439 -2.562 -0.297", "H -4.346 -0.304 -0.413", "H 2.973 1.318 1.546", "H 2.501 2.027 2.843", "H 0.997 2.372 -0.383", "H 1.782 2.966 0.798", "H 2.126 0.147 -0.096", "H 2.603 -0.890 0.952"], "saddle 2": ["Si 1.534 0.722 -2.538", "Si -0.633 0.250 -1.766", "Si -0.865 -1.851 -0.745", "Ge -1.642 2.063 -0.565", "H 0.699 0.338 -0.057", "F -1.574 0.145 -3.154", "O 0.950 -0.061 2.263", "O -1.498 0.369 3.139", "O 2.019 -2.469 2.112", "H 2.472 -0.378 -2.188", "H 2.046 1.985 -1.943", "H 1.550 0.880 -4.020", "H -1.794 -2.717 -1.526", "H 0.448 -2.545 -0.667", "H -1.410 -1.719 0.630", "H -2.529 2.902 -1.515", "H -0.590 3.000 0.059", "H -2.552 1.546 0.570", "H 1.582 0.623 2.532", "H 0.790 0.197 0.823", "H -1.956 0.765 2.383", "H -0.554 0.226 2.812", "H 1.628 -1.540 2.174", "H 1.879 -2.729 1.190"], "the products' complex": ["Si -1.015 2.042 -0.018", "Si 0.227 0.081 -0.352", "Si 1.433 -0.116 -2.354", "Ge -1.874 -0.841 -1.674", "H 3.334 -2.420 -0.566", "F 1.605 0.627 0.602", "O 1.211 1.533 3.194", "O 0.077 -1.224 0.744", "O -0.774 -0.462 3.272", "H -1.589 2.486 -1.321", "H -0.276 3.207 0.554", "H -2.166 1.778 0.894", "H 0.815 0.793 -3.361", "H 1.347 -1.497 -2.909", "H 2.883 0.232 -2.283", "H -1.956 -0.600 -3.222", "H -3.294 -0.353 -1.213", "H -2.047 -2.403 -1.588", "H -0.501 -0.774 2.377", "H 1.473 1.314 2.279", "H -0.549 -1.911 0.471", "H 0.483 0.896 3.362", "H -1.655 -0.080 3.139", "H 2.807 -2.307 -0.028"]}, "run_times": ["search by a learned potential (OrbMol-v2) plus a model of solvation (24 atoms): 695 s on 32 vCPUs (AMD EPYC).", "convergence of saddles, with the descents to their ends, by B3LYP-D4 in C-PCM water, in PySCF, 6 runs (24 atoms): 391 to 3,193 s each on 8 vCPUs (AMD EPYC).", "relaxation of the lowest candidates by B3LYP-D4 in C-PCM water, in PySCF, 3 runs (24 atoms): 307 to 472 s each on 8 vCPUs (AMD EPYC).", "vibrations by B3LYP-D4 in C-PCM water, in PySCF, 7 runs (14 to 24 atoms): 124 to 733 s each on 16 vCPUs (AMD EPYC, Intel Xeon).", "search by a learned potential (OrbMol-v2) plus a model of solvation, 3 runs (10 to 14 atoms): 27 to 170 s each on 16 vCPUs (AMD EPYC, Intel Xeon).", "relaxation of the lowest candidates by B3LYP-D4 in C-PCM water, in PySCF, 5 runs (2 to 14 atoms): 12 to 149 s each on 4 vCPUs (AMD EPYC, Intel Xeon).", "vibrations by B3LYP-D4 in C-PCM water, in PySCF, 3 runs (2 to 10 atoms): 4 to 75 s each on 4 vCPUs (AMD EPYC, Intel Xeon).", "search by a learned potential (OrbMol-v2) plus a model of solvation, 2 runs (2 atoms): 11 to 13 s each on 4 vCPUs (AMD EPYC).", "def2-TZVPD single points in PySCF, in four functionals in SMD water, and in ωB97M-V also in C-PCM and a vacuum, 10 runs (2 to 24 atoms): 5 to 738 s each on 4 vCPUs (AMD EPYC, Intel Xeon)."]}